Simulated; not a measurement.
{"formula": "La4PdPt3", "space_group": "Pmm2", "property": "optical response and colour of a metal", "method": {"name": "r²SCAN", "program": "dft", "known_error": "In our tests on 21 metals, its reflectance near 633 nm missed the measured one by 4 percentage points in the median, but by 19 to 28 in copper, TiN and AuAl₂, and in an earlier test by 38 in VN."}, "notes": ["The spectrum is that of independent particles, without local fields or spin–orbit coupling. The free electrons' damping isn't calculated, but taken as 0.1 eV. The transitions between bands are smeared by 0.1 eV, and their lifetimes, which would smooth peaks and dips, are left out.", "A reflectance is a flat surface's at normal incidence, and the colour is that of its mirror reflection in daylight. They and ε are means over polarisations. The film is free-standing and has that mean ε, and the sunlight is AM1.5G. The sphere is far smaller than the wavelength, and a value for a range is a mean over photon energy. The dip is the lowest clear local minimum from 390 to 750 nm, and its place is only rough.", "r²SCAN misplaces the f levels of La, so the transitions from or to them are unreliable.", "The lowest plasmon is taken as the first energy at which ε₁ rises through zero with an ε₂ under 2, or under 5 if that zero is sharp. The strongest peak of energy loss can lie far higher. Over 8 eV ε₁ often grazes zero, so the plasmon can be many eV wide, and another zero could have counted. Its energy hasn't been tested against measurement."], "values": {"unscreened_plasma_energy_of_free_electrons_eV": 4.9, "least_unscreened_plasma_energy_over_polarisations_eV": 4.07, "polarisation_of_plasmon_and_onset": "along b", "lowest_plasmon_eV": 11.22, "interband_onset_eV": null, "reflectance_percent": {"450 nm": 45, "550 nm": 42, "633 nm": 45, "650 nm": 45}, "permittivity_at_633_nm": {"ε1": 2.5, "ε2": 14}, "dip_in_reflectance": {"wavelength_nm": 510, "reflectance_percent": 41}, "interband_ε2": {"0.5 eV": 33, "0.75 eV": 20, "1 eV": 13, "1.25 eV": 10, "1.5 eV": 10, "2 eV": 13, "3 eV": 14, "5 eV": 8.6}, "colour_CIELAB": {"L*": 71, "a*": 4, "b*": -2, "C*": 5}, "sunlight_absorbed_by_an_opaque_piece_percent": 46, "daylight_through_a_10_nm_film_percent": 34, "width_of_hyperbolic_range_eV": 0.0, "absorption_of_a_small_sphere_in_water_um2_per_um3": {"400 to 700 nm": 15, "700 to 1350 nm": 9.4}, "mean_interband_ε2_from_800_to_2500_nm": 16}, "structure": {"cell": {"a": 3.984, "b": 4.557, "c": 11.175}, "sites": [["La", "1a", 0, 0, 0], ["La", "1b", 0, 0.5, 0.2681], ["La", "1c", 0.5, 0, 0.4951], ["La", "1d", 0.5, 0.5, 0.767], ["Pd", "1a", 0, 0, 0.721], ["Pt", "1b", 0, 0.5, 0.5434], ["Pt", "1c", 0.5, 0, 0.2248], ["Pt", "1d", 0.5, 0.5, 0.0389]], "relaxed_in": "r²SCAN", "starting_structure": "a calculated one from the Alexandria database"}, "ground_state": {"method": "r²SCAN", "program": "dft", "energy_above_hull_meV_per_atom": 0, "magnetic_order": "none"}, "notes_on_the_results": {"notes": ["The free electrons' plasma energy is 4.90 eV (4.9 along a, 5.6 along b and 4.1 along c). The plasmon is given for light polarised along b, where the crystal conducts best. That polarisation's ε₁ first rises through zero at 1.57 eV, but with an ε₂ of 9.7 that is too damped to count as a plasmon. The lowest zero that is sharp, or has little loss, is the plasmon at 11.22 eV.", "Up to 8 eV, the mean ε₂ of the transitions between bands has a local peak of 15 at 2.8 eV. For light polarised along b, the ε₂ of the transitions between bands is already over 1 at 0.3 eV, the lowest energy that is looked at, so no onset is given. A clear window, in which it stays under 1 just above the plasmon, is looked for only where the plasmon lies under 5 eV.", "At 633 nm, depending on the polarisation, it reflects 45% along a, 42% along b and 47% along c, a contrast of 5 points.", "Between 0.5 and 5 eV, a small sphere of it in water absorbs with its most prominent peak at 1.44 eV, where its cross-section for each volume is 13 μm² per μm³ and ε is −3.7 + 8.1i for the polarisation that absorbs most. By 5 eV that cross-section has risen further, to 59. The sphere's plasmon needs ε₁ near −3.5 and a small ε₂.", "From 3.81 eV to 4.27 eV, ε₁ is negative for one polarisation and positive for another, and that is the widest of several such stretches. But to count as hyperbolic it has to be larger in size than ε₂ in both, and no such range is 0.05 eV wide. Within that stretch it comes nearest at 4.13 eV, where ε is 0.97 + 11i along a, −0.30 + 11i along b and −0.88 + 10i along c."]}, "run_times": {"this_property": ["r²SCAN single point with independent-particle optics (8 atoms, 294 k-points, 125 empty bands, k·p interpolation between the k-points): 62 min on 4 vCPUs (AMD EPYC)."]}}